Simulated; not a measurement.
{"formula": "Sn3O4", "space_group": "Pbam", "property": "lattice thermal conductivity", "of": {"temperature_K": 600}, "method": {"name": "the phonons' Boltzmann equation with three-phonon, four-phonon and isotope scattering, and wave-like tunnelling between branches, on forces from r²SCAN", "program": "The DFT code, phono3py 4.13 and FourPhonon 1.3, with our own scripts for the force constants", "known_error": "In our test of r²SCAN near 300 K on 7 crystals with such strongly damped phonons, it was typically a factor of 1.4 from the measured value, and mostly too low."}, "notes": ["The conductivity is a mean over directions, for the perfect lattice as it is at 0 K, whether or not that survives to this temperature.", "The force constants were fitted to the forces in 100 randomly displaced supercells, with Born charges found by perturbation theory with r²SCAN.", "The strongest bonds set the cubic forces' share, which says little of a loosely held atom.", "The carriers' medians are weighted by the heat that each mode carries, and that of the free path needn't be the product of the other two. These medians follow whichever modes still carry the heat, so more scattering can raise them.", "The carriers' speed along a direction is only its part that way, and the figures that name no direction are of the mean.", "Branches are counted from the lowest at each wavevector.", "The phonons' mesh has 595 wavevectors, and a listed mode's share of the heat is that of all its equivalent wavevectors together. The modes nearest Γ also stand for the longer waves that the mesh misses, so their shares, and those of the lowest frequencies, depend on the mesh. The four-phonon rates are sampled at random, so the lifetime and share of a mode that is scattered mostly that way can be far off.", "Tunnelling between branches is in the conductivity, and is left out of the shares of the heat and of the medians.", "An element's sites are numbered in the order in which the structure lists them.", "Wavevectors q are in the reciprocal axes of the conventional cell.", "The values leave out spin–orbit coupling.", "The remaining notes are on the crystal's structure and ground state.", "The gap in r²SCAN is typically 20 to 30% too narrow, by our tests."], "caution": "Some of these results are doubtful; see the notes after them.", "structure": {"cell": {"a": 7.695, "b": 9.302, "c": 3.234}, "sites": [["Sn", "2a", 0, 0, 0], ["Sn", "4h", 0.1054, 0.3164, 0.5], ["O", "4g", 0.1682, 0.1726, 0], ["O", "4h", 0.1219, 0.8959, 0.5]], "relaxed_in": "r²SCAN", "starting_structure": "a guess, made by putting other elements into another crystal's structure, and relaxing or resizing it with learned potentials"}, "values": {"conductivity_W_per_m_K": 3.0, "conductivity_by_axis_W_per_m_K": {"a": 1.3, "b": 2.2, "c": 5.6}, "isotopically_pure_conductivity_W_per_m_K": 3.0, "conductivity_in_100_nm_grains_W_per_m_K": 2.5, "conductivity_by_axis_within_one_100_nm_grain_W_per_m_K": {"a": 1.0, "b": 1.8, "c": 4.6}, "frequency_below_which_heat_is_carried_in_100_nm_grains_cm-1": {"50%": 63, "90%": 241}, "percent_of_heat_by_the_lowest_three_branches_in_100_nm_grains": 48, "lattice_thermal_diffusivity_mm2_per_s": 1.3, "isochoric_heat_capacity_MJ_per_m3_K": 2.38, "heat_carriers": {"median_free_path_nm": 13, "median_speed_km_per_s": 2.3, "median_lifetime_ps": 5.2, "percent_of_heat_capacity_that_carries_half_the_heat": 1.7}, "heat_carriers_along_the_best_direction": {"median_speed_km_per_s": 2.3, "median_lifetime_ps": 4.2, "percent_of_heat_capacity_that_carries_half_the_heat": 1.5}, "heat_carriers_along_the_worst_direction": {"median_speed_km_per_s": 1.3, "median_lifetime_ps": 10, "percent_of_heat_capacity_that_carries_half_the_heat": 0.35}, "frequency_below_which_heat_is_carried_cm-1": {"50%": 48, "90%": 208}, "percent_of_heat_by_frequency_cm-1": {"0 to 50": 51, "50 to 100": 25, "100 to 150": 9, "150 to 200": 3, "200 to 250": 4, "250 to 300": 2, "300 to 350": 1, "350 to 400": 2, "over 400": 4}, "percent_of_heat_by_branch": {"1": 16, "2": 18, "3": 22, "4": 6, "5": 6, "6": 5, "7 to 42": 27}, "modes_that_carry_the_most_heat": [{"branch": 3, "at": "q = (1/7, 0, 1/17)", "equivalent_wavevectors": 4, "frequency_cm-1": 37, "speed_km_per_s": 4.9, "lifetime_ps": 23, "percent_of_heat": 3.9}, {"branch": 3, "at": "q = (0, 0, 1/17)", "equivalent_wavevectors": 2, "frequency_cm-1": 34, "speed_km_per_s": 5.3, "lifetime_ps": 28, "percent_of_heat": 3.2}, {"branch": 3, "at": "q = (0, 1/5, 1/17)", "equivalent_wavevectors": 4, "frequency_cm-1": 38, "speed_km_per_s": 3.9, "lifetime_ps": 16, "percent_of_heat": 1.9}, {"branch": 2, "at": "q = (1/7, 1/5, 1/17)", "equivalent_wavevectors": 8, "frequency_cm-1": 31, "speed_km_per_s": 2.8, "lifetime_ps": 15, "percent_of_heat": 1.6}, {"branch": 1, "at": "q = (1/7, 1/5, 1/17)", "equivalent_wavevectors": 8, "frequency_cm-1": 17, "speed_km_per_s": 2.4, "lifetime_ps": 19, "percent_of_heat": 1.5}, {"branch": 3, "at": "q = (1/7, 1/5, 1/17)", "equivalent_wavevectors": 8, "frequency_cm-1": 42, "speed_km_per_s": 3.1, "lifetime_ps": 11, "percent_of_heat": 1.5}, {"branch": 3, "at": "q = (0, 1/5, 0)", "equivalent_wavevectors": 2, "frequency_cm-1": 31, "speed_km_per_s": 4.1, "lifetime_ps": 17, "percent_of_heat": 1.4}, {"branch": 1, "at": "q = (1/7, 0, 0)", "equivalent_wavevectors": 2, "frequency_cm-1": 12, "speed_km_per_s": 1.9, "lifetime_ps": 91, "percent_of_heat": 1.3}], "heat_capacity_weighted_anharmonic_linewidth_percent_of_frequency": 5.2, "cubic_forces_at_classical_thermal_displacements_percent_of_harmonic": 23, "four_phonon_percent_of_heat_carrying_phonons_scattering": 19, "tunnelling_percent_of_conductivity": 13}, "ground_state": {"method": "r²SCAN", "program": "dft", "energy_above_hull_meV_per_atom": 118, "magnetic_order": "none"}, "notes_on_the_results": {"notes": ["The conductivity would be 27% higher without four-phonon scattering, and 2% lower in the relaxation-time approximation.", "Our own correction for the longest sound waves, which phono3py's mesh samples poorly, gives 8% of the conductivity.", "The grains' walls are taken to scatter every phonon. The conductivity in grains includes 0.40 W/(m K) of tunnelling, which was calculated again with the walls' scattering added to the modes' widths. The values by axis within one grain include tunnelling.", "Tunnelling isn't calculated again for the mean values without four-phonon scattering and with one isotope of each element, but is held at 0.40 W/(m K).", "By the fitted force constants, the lowest optical mode at Γ is 56 cm⁻¹, moving the atoms mostly along b, with 90% of its kinetic energy on Sn (69% on Sn2 and 21% on Sn1) and 10% on O; and the lowest mode of the waves that double the cell, at q = (1/2, 1/2, 0), is 29 cm⁻¹, with 87% of its kinetic energy on Sn (52% on Sn2 and 35% on Sn1) and 13% on O. Under 40 cm⁻¹ the fit can be off by tens of cm⁻¹, and can hide a weak instability. A mode can be low because its atoms are heavy, so these shares needn't show which atom is held most loosely.", "At 600 K its phonons are strongly damped. Heat then also shifts their frequencies, which is left out, and can change the value by a third or more.", "A separate calculation of its harmonic spectrum, by frozen waves, found no imaginary mode at its own wavevectors.", "The remaining notes are on the crystal's structure and ground state.", "Another structure of this formula, one built by analogy with a form of Pb₃O₄, in space group P4_2/mbc, lies 81 meV per atom below the crystal."]}, "run_times": {"this_property": ["Drawing of randomly displaced supercells: 2 s on 4 vCPUs (AMD EPYC).", "r²SCAN single point, 92 runs: from 5 s (42 atoms, 10 k-points) to 22 s (70 atoms, 10 k-points) on 16 vCPUs, summing to 19 min.", "r²SCAN single point, 12 runs: from 16 s (42 atoms, 2×2×2 k-mesh) to 23 s (56 atoms, 5 k-points) on 4 vCPUs (AMD EPYC), summing to 3.7 min.", "r²SCAN DFPT permittivity and Born charges with their ground state (14 atoms, 96 k-points, further k-points of its own for the field's response): 26 s on 16 vCPUs (AMD EPYC).", "phono3py and FourPhonon, phonon Boltzmann transport with three-phonon scattering and randomly sampled four-phonon processes, after a fit of force constants to given forces (14 atoms, 595 three-phonon q-points): 3.5 min on 16 vCPUs (AMD EPYC).", "Together these used 6.4 vCPU-hours."]}}